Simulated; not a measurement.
{"material": "amorphous SiO₂/largely crystalline HfO₂ with an oxide layer of Nb, at 10.9×10¹⁴ cations/cm²", "family": "thinner and thicker dipole layers between amorphous silica and largely crystalline hafnia", "design": {"dopant": "Nb", "codopant": null, "share": 50, "cations": 12}, "added_cations_1e14_per_cm2": {"Nb": 10.88}, "method": "Learned potentials made this structure. NEP89 quenched the two films, and PET-MAD relaxed them, and then, with every mass set to 25 u, melted the middle of the stack at 5000 K, held it at 3200 K for 4.5 ps, cooled it to 1400 K in 9 ps and then to 100 K, and relaxed it. r²SCAN at 500 eV (PAW, Γ point, dipole correction) then relaxed it for up to 12 steps, towards 0.12 eV/Å. Atoms tagged 0 stayed where the potentials put them, and those tagged 2 moved as one body. The undoped stacks' and crystalline oxides' values were calculated beforehand in the DFT code, with the same PAW files. A threshold shift is the vacuum step of a blank, which is the same stack with a layer of HfO₂, less this stack's. The blank's layer has as many cations as this one. What HSE06 adds to the blank is taken from a blank with eight. No cell was tested for whether bonds still join the silica to the hafnia.", "check_against_measurements": "At this dose the method failed its check. With La, Al and Y, mean shifts from the blank were 0.37 V off, where predicting no shift gives 0.29, though the three came out in the measured order. From the stack with no layer, which wasn't the check's zero, they were 0.20 V off. The measured values were interpolated or scaled from other doses, and the other elements and quantities are unchecked at this one. No measured shift was compared for Nb.", "limits": "There is no silicon channel, gate metal or fixed charge, and the layer was put at the interface by hand. The potentials have no explicit long-range electrostatics. PET-MAD's energies favour large dipoles more than r²SCAN's do, so it probably exaggerates differences between layers. The slab's free faces can set its gap. The melt's height is fixed by an assumed volume for each oxide, which the added thickness mostly repeats.", "note": "This is one small glass. Its step scatters from glass to glass by 0.6 to 1.2 V, depending on the layer, so only the mean of many is a prediction. A state's shares are as the DFT code divides it among the atoms, and another division would give other shares.", "zero_of_the_shifts": "The blank only adds HfO₂ to HfO₂, which should shift nothing, yet its vacuum step lies 0.41 ± 0.05 V from that of the stack with no layer, for an unknown cause. So the zero of these shifts is unsure by about that much, and those from the blank were mostly more negative than the measured ones.", "threshold_shift_of_all_cells_V": {"mean": -0.447, "standard_error": 0.063, "cells": 127, "mean_from_the_stack_with_no_layer": -0.03}, "r2SCAN": {"vacuum_step_hafnia_less_silica_eV": -0.86, "slab_gap_eV": 2.682, "highest_filled_state_shares": {"O": 0.95, "Si": 0.0, "Hf": 0.04, "Nb": 0.01}, "lowest_empty_state_shares": {"O": 0.3, "Si": 0.0, "Hf": 0.02, "Nb": 0.68}, "threshold_shift_V": -0.797, "largest_force_left_eV_per_angstrom": 0.105, "dopants": {"Nb": {"effective_coordination_number": 4.95, "oxygen_bond_angstrom": 1.93, "share_of_its_oxygens_on_Si": 0.19, "share_of_its_oxygens_on_Hf": 0.57}}, "Si_O_Si_bridges": 42, "oxygens_on_one_Si": 12, "O_O_bonds": 0}, "structure_from_the_learned_potentials": {"cell_angstrom": [10.5, 10.5, 32.0], "elements": "O O O O O O O O Si O Si O O O Si O Si O O Si O Si O O Si Si Si O O O Si O O O Si O Si O O O Si O O O O O O O O Si Si Si Si O Si O O O O Si O O Si O Si O Si O O O Si Si Hf O O Hf Hf O O O O Hf O O O O O Hf O Hf O O O O Hf O O Hf O Hf O Hf O O O O O O Hf O O O O Hf Hf Hf O Hf O O Hf O O O Hf O Hf O O O Hf Hf O O Hf O Hf O O O Hf O Hf O O O O O O O O Nb O O O O Nb O O O Nb O O Nb Nb O O O Nb O O Nb Nb O O O O O O O Nb Nb O O Nb Nb", "tags": "001010101101101100101000000111100101010101101000101000101111001110101011212122221212212111121121211212122211222212112122112122122122112111121211111111111111111111111111111111111111111111", "positions_angstrom": [[5.346, 7.885, 5.795], [6.791, 5.822, 6.196], [8.309, 9.619, 10.384], [0.037, 2.566, 7.011], [6.182, 5.411, 12.474], [3.437, 4.273, 8.43], [8.842, 7.151, 11.284], [1.665, 0.792, 6.042], [3.892, 0.423, 13.625], [6.275, 0.802, 10.595], [1.586, 2.216, 6.805], [7.276, 4.847, 10.206], [4.071, 1.168, 12.213], [2.336, 8.826, 7.541], [7.716, 0.536, 9.855], [1.937, 3.668, 10.333], [7.77, 0.373, 6.643], [4.191, 5.452, 6.171], [5.55, 3.2, 11.528], [1.474, 7.513, 8.017], [8.954, 3.052, 14.815], [8.383, 5.905, 6.465], [7.542, 0.557, 8.239], [5.347, 9.317, 7.991], [9.937, 8.491, 6.255], [5.214, 8.133, 9.106], [2.143, 9.734, 6.18], [3.543, 6.361, 11.537], [6.658, 9.116, 15.363], [2.395, 10.322, 13.85], [9.166, 2.279, 11.852], [5.153, 6.782, 8.19], [8.458, 3.424, 8.33], [3.955, 4.77, 14.285], [2.932, 2.97, 9.245], [1.26, 5.054, 14.696], [5.375, 6.476, 6.593], [7.204, 8.668, 12.626], [8.534, 5.994, 8.09], [0.164, 3.862, 16.804], [9.028, 3.075, 6.832], [8.009, 3.356, 12.227], [9.986, 4.723, 9.853], [8.937, 9.77, 6.344], [1.725, 7.205, 9.59], [9.098, 7.178, 5.718], [3.725, 9.862, 5.739], [1.899, 6.135, 7.238], [8.8, 1.619, 10.421], [8.52, 4.809, 9.2], [7.698, 8.311, 11.107], [2.922, 4.879, 6.999], [5.168, 9.394, 6.362], [10.449, 7.977, 7.709], [6.18, 8.715, 13.859], [0.84, 8.941, 5.476], [6.452, 7.898, 10.148], [0.041, 3.118, 11.874], [9.304, 1.171, 13.027], [0.594, 4.324, 10.943], [6.382, 10.398, 5.93], [2.355, 1.893, 8.191], [2.788, 7.602, 10.747], [4.108, 2.072, 9.823], [5.043, 1.75, 11.068], [8.192, 1.866, 6.135], [8.596, 1.501, 14.455], [2.261, 3.598, 6.207], [3.943, 8.447, 10.012], [8.988, 4.465, 5.98], [9.93, 6.608, 12.389], [6.795, 4.197, 11.606], [3.871, 2.424, 26.099], [9.216, 7.659, 22.743], [2.582, 4.177, 26.469], [5.387, 7.864, 20.924], [1.206, 4.176, 24.999], [0.084, 9.426, 24.703], [7.863, 5.919, 24.509], [7.858, 9.421, 24.508], [7.132, 7.104, 17.473], [3.868, 9.424, 26.1], [9.998, 6.99, 18.612], [5.337, 5.925, 24.701], [5.022, 7.674, 26.52], [3.948, 7.833, 22.411], [2.61, 9.424, 24.517], [2.96, 6.049, 22.435], [6.786, 2.2, 20.832], [5.943, 0.573, 15.809], [6.974, 4.278, 22.777], [7.828, 7.673, 26.461], [6.58, 0.714, 22.874], [1.462, 4.214, 22.916], [1.205, 7.677, 25.001], [9.086, 0.641, 22.368], [2.577, 0.674, 26.471], [2.59, 9.479, 22.315], [1.45, 7.648, 22.927], [3.874, 5.924, 26.097], [7.176, 6.943, 20.365], [6.457, 4.176, 24.994], [1.417, 2.577, 20.935], [10.268, 7.677, 26.524], [5.024, 4.175, 26.522], [2.58, 7.677, 26.473], [4.414, 6.027, 20.685], [3.809, 4.182, 22.226], [9.116, 9.424, 26.092], [2.613, 5.928, 24.516], [0.086, 2.426, 24.703], [5.332, 9.426, 24.704], [4.714, 9.738, 16.84], [9.118, 2.425, 26.093], [3.861, 10.261, 18.615], [8.259, 8.147, 18.967], [5.02, 0.676, 26.524], [2.722, 2.288, 22.423], [7.826, 0.677, 26.457], [10.266, 0.675, 26.521], [9.577, 5.032, 18.085], [4.119, 2.234, 20.818], [7.829, 4.178, 26.47], [6.59, 7.602, 22.765], [6.449, 0.676, 24.992], [7.86, 2.433, 24.509], [8.153, 9.439, 22.341], [0.089, 5.927, 24.708], [10.271, 4.174, 26.523], [1.523, 0.653, 22.907], [1.203, 0.676, 24.999], [9.118, 5.923, 26.095], [7.596, 9.748, 17.942], [0.965, 8.601, 15.623], [6.452, 7.676, 24.991], [1.422, 9.017, 20.807], [0.166, 7.56, 21.289], [4.027, 0.618, 22.622], [9.256, 5.594, 13.455], [2.612, 2.422, 24.517], [7.889, 6.05, 22.272], [5.334, 2.426, 24.704], [8.016, 2.312, 22.461], [7.978, 4.04, 18.528], [5.069, 8.192, 18.811], [2.357, 8.906, 18.113], [6.916, 1.784, 17.055], [2.761, 4.114, 19.193], [9.507, 5.73, 20.982], [4.914, 9.651, 13.513], [9.139, 5.778, 16.207], [2.78, 5.334, 15.865], [4.047, 9.732, 20.611], [2.148, 8.533, 11.874], [5.511, 0.865, 19.161], [10.493, 7.892, 13.2], [4.227, 4.148, 20.212], [9.17, 8.879, 20.58], [2.735, 3.701, 16.648], [1.534, 5.928, 20.998], [5.534, 7.846, 17.027], [5.512, 3.785, 18.94], [4.336, 6.484, 16.557], [6.95, 2.473, 18.831], [1.703, 8.537, 13.754], [9.126, 0.592, 15.695], [8.606, 1.485, 19.093], [7.032, 1.216, 14.277], [1.548, 2.819, 18.05], [2.897, 7.196, 14.147], [9.519, 3.522, 22.157], [5.396, 0.725, 21.251], [0.453, 4.194, 21.236], [0.696, 5.735, 11.774], [2.832, 1.443, 18.279], [0.272, 3.901, 19.246], [5.564, 7.243, 14.164], [10.026, 9.329, 17.972], [6.584, 9.598, 20.961], [1.644, 6.312, 17.07], [9.922, 4.659, 15.014], [4.526, 6.053, 13.144], [0.323, 1.439, 17.744], [4.339, 1.286, 14.91], [0.943, 8.088, 17.393], [9.105, 0.452, 17.602]]}, "structure_after_r2SCAN": {"cell_angstrom": [10.5, 10.5, 32.0], "elements": "O O O O O O O O Si O Si O O O Si O Si O O Si O Si O O Si Si Si O O O Si O O O Si O Si O O O Si O O O O O O O O Si Si Si Si O Si O O O O Si O O Si O Si O Si O O O Si Si Hf O O Hf Hf O O O O Hf O O O O O Hf O Hf O O O O Hf O O Hf O Hf O Hf O O O O O O Hf O O O O Hf Hf Hf O Hf O O Hf O O O Hf O Hf O O O Hf Hf O O Hf O Hf O O O Hf O Hf O O O O O O O O Nb O O O O Nb O O O Nb O O Nb Nb O O O Nb O O Nb Nb O O O O O O O Nb Nb O O Nb Nb", "tags": "001010101101101100101000000111100101010101101000101000101111001110101011212122221212212111121121211212122211222212112122112122122122112111121211111111111111111111111111111111111111111111", "positions_angstrom": [[5.346, 7.885, 5.795], [6.791, 5.822, 6.196], [8.31, 9.629, 10.393], [0.037, 2.566, 7.011], [6.105, 5.342, 12.511], [3.437, 4.273, 8.43], [8.838, 7.181, 11.268], [1.665, 0.792, 6.042], [3.911, 0.433, 13.613], [6.244, 0.747, 10.573], [1.586, 2.216, 6.805], [7.31, 4.871, 10.242], [4.079, 1.228, 12.224], [2.336, 8.826, 7.541], [7.703, 0.534, 9.858], [1.933, 3.665, 10.333], [7.77, 0.373, 6.643], [4.191, 5.452, 6.171], [5.588, 3.177, 11.425], [1.474, 7.513, 8.017], [8.992, 3.098, 14.817], [8.383, 5.905, 6.465], [7.542, 0.557, 8.239], [5.347, 9.317, 7.991], [9.937, 8.491, 6.255], [5.214, 8.133, 9.106], [2.143, 9.734, 6.18], [3.506, 6.396, 11.588], [6.506, 9.187, 15.386], [2.39, 10.387, 13.831], [9.151, 2.28, 11.885], [5.153, 6.782, 8.19], [8.458, 3.424, 8.33], [3.88, 4.887, 14.421], [2.932, 2.97, 9.245], [1.169, 5.237, 14.734], [5.375, 6.476, 6.593], [7.211, 8.691, 12.658], [8.534, 5.994, 8.09], [0.059, 4.107, 16.849], [9.028, 3.075, 6.832], [7.992, 3.35, 12.271], [9.996, 4.72, 9.829], [8.937, 9.77, 6.344], [1.724, 7.214, 9.592], [9.098, 7.178, 5.718], [3.725, 9.862, 5.739], [1.899, 6.135, 7.238], [8.758, 1.629, 10.453], [8.52, 4.809, 9.2], [7.689, 8.334, 11.129], [2.922, 4.879, 6.999], [5.168, 9.394, 6.362], [10.449, 7.977, 7.709], [6.131, 8.756, 13.858], [0.84, 8.941, 5.476], [6.444, 7.918, 10.164], [0.024, 3.122, 11.865], [9.31, 1.188, 13.077], [0.587, 4.326, 10.938], [6.382, 10.398, 5.93], [2.355, 1.893, 8.191], [2.771, 7.625, 10.765], [4.092, 2.047, 9.806], [5.04, 1.73, 11.04], [8.192, 1.866, 6.135], [8.605, 1.544, 14.508], [2.261, 3.598, 6.207], [3.938, 8.44, 10.011], [8.988, 4.465, 5.98], [9.921, 6.628, 12.372], [6.794, 4.19, 11.617], [3.647, 2.809, 26.238], [9.012, 8.069, 22.92], [2.358, 4.562, 26.608], [5.185, 8.22, 21.082], [0.981, 4.561, 25.138], [-0.141, 9.812, 24.842], [7.639, 6.304, 24.648], [7.633, 9.806, 24.647], [6.933, 7.242, 17.681], [3.644, 9.809, 26.239], [9.752, 7.238, 18.565], [5.112, 6.31, 24.84], [4.798, 8.059, 26.659], [3.74, 8.216, 22.548], [2.385, 9.81, 24.656], [2.761, 6.426, 22.569], [6.601, 2.49, 20.956], [5.989, 0.661, 15.91], [6.828, 4.648, 22.905], [7.603, 8.058, 26.6], [6.34, 1.083, 23.006], [1.17, 4.558, 23.018], [0.98, 8.062, 25.14], [8.869, 0.988, 22.563], [2.352, 1.06, 26.61], [2.381, 9.86, 22.454], [1.255, 8.037, 23.077], [3.649, 6.309, 26.236], [6.976, 7.274, 20.53], [6.232, 4.561, 25.133], [1.308, 2.987, 20.94], [10.044, 8.062, 26.663], [4.8, 4.56, 26.661], [2.355, 8.062, 26.611], [4.243, 6.379, 20.879], [3.576, 4.548, 22.379], [8.892, 9.809, 26.231], [2.389, 6.313, 24.655], [-0.138, 2.812, 24.842], [5.108, 9.812, 24.843], [4.652, 9.991, 16.994], [8.894, 2.81, 26.232], [3.684, 10.537, 18.714], [8.099, 8.376, 19.096], [4.795, 1.061, 26.663], [2.502, 2.658, 22.538], [7.602, 1.062, 26.596], [10.042, 1.06, 26.66], [9.371, 5.291, 18.004], [3.957, 2.612, 20.977], [7.605, 4.563, 26.609], [6.379, 7.992, 22.907], [6.225, 1.061, 25.131], [7.636, 2.818, 24.648], [7.936, 9.806, 22.483], [-0.136, 6.312, 24.847], [10.046, 4.559, 26.662], [1.31, 1.047, 23.027], [0.979, 1.061, 25.138], [8.894, 6.308, 26.234], [7.451, 9.9, 17.954], [0.865, 8.813, 15.628], [6.228, 8.061, 25.13], [1.224, 9.401, 20.94], [-0.02, 7.948, 21.476], [3.808, 0.975, 22.743], [9.217, 5.596, 13.394], [2.387, 2.807, 24.656], [7.692, 6.446, 22.429], [5.109, 2.812, 24.842], [7.8, 2.667, 22.596], [7.884, 4.183, 18.539], [4.873, 8.455, 18.964], [2.229, 9.144, 18.13], [6.909, 1.943, 17.15], [2.683, 4.464, 19.262], [9.347, 6.134, 21.223], [4.865, 9.625, 13.383], [8.927, 5.898, 16.101], [2.651, 5.574, 15.929], [3.848, 10.084, 20.716], [2.109, 8.568, 11.873], [5.3, 1.201, 19.239], [10.468, 7.896, 13.218], [4.092, 4.506, 20.364], [8.958, 9.187, 20.688], [2.601, 3.977, 16.784], [1.364, 6.336, 21.114], [5.394, 8.071, 17.203], [5.452, 4.102, 19.19], [4.19, 6.767, 16.623], [6.791, 2.681, 18.942], [1.658, 8.617, 13.756], [9.084, 0.698, 15.812], [8.348, 1.606, 19.302], [7.039, 1.27, 14.33], [1.397, 3.157, 18.223], [2.848, 7.302, 14.191], [9.294, 3.724, 21.931], [5.191, 1.069, 21.377], [0.27, 4.577, 21.282], [0.68, 5.745, 11.758], [2.594, 1.706, 18.418], [0.148, 4.403, 19.289], [5.545, 7.266, 14.124], [9.958, 9.641, 18.092], [6.374, 9.959, 21.084], [1.483, 6.572, 17.091], [9.841, 4.761, 15.014], [4.492, 6.061, 13.191], [0.052, 1.848, 17.952], [4.395, 1.252, 14.91], [0.79, 8.362, 17.408], [8.971, 0.712, 17.748]]}, "run_times": ["melt and quench of 2 cells with the learned potential PET-MAD, 64 runs (186 atoms): 3,165 to 6,610 s each on 4 vCPUs (AMD EPYC, Intel Xeon).", "r²SCAN relaxation, 128 runs (186 atoms): 113 to 1,153 s each on 16 vCPUs (AMD EPYC, Intel Xeon).", "HSE06 single point, 4 runs (186 atoms): 591 to 1,228 s each on 16 vCPUs (AMD EPYC, Intel Xeon)."]}